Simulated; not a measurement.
{"material": "monolayer MoTe₂ on ZrSiSe", "family": "contacts to monolayer semiconductors", "design": {"channel": "MoTe2", "contact": "ZrSiSe", "face": null}, "system": "monolayer MoTe₂ on ZrSiSe", "channel": "MoTe₂", "contact": "ZrSiSe", "contact_structure": "ZrSiS type", "contact_face": "(001)", "method": "One unstrained sheet on a slab of the contact, relaxed in r²SCAN+rVV10 by our DFT code, with 0.1 eV of Gaussian smearing, from a structure that the learned potential PET-MAD had chosen and relaxed. The free sheet's HSE06 band edges, with spin–orbit shifts from r²SCAN in VASP, are placed by the electrostatic potential at the sheet's innermost atoms. The values are the cells' weighted mean.", "check_against_measurements": {"summary": "Against published spectra of 18 monolayers on clean conductors (such as those of Bruix et al.), hole barriers were 0.20 eV off (root mean square, and 0.64 at worst), and the change from one channel to another 0.13 eV off, while three monolayer transistors' electron barriers (Xing et al. and Liu et al.) were 0.16 to 0.63 eV under the calculated ones. The change from one contact to another is much less sure: in those spectra it was 0.23 eV off, no better than predicting no change (0.20), and in devices, mostly of thicker flakes that were calculated as one sheet, it was 0.34 eV off against 0.42, a gain that rests on one laboratory's series, with only 5 of 14 large calculated changes measured at half their size or more. One more measured contact gave no result, as its relaxation didn't settle. A later comparison, with one spectrum each of MoSSe, WSSe, PtTe₂, phosphorene, arsenene and PbI₂ (such as that of Sakano et al.), was worse: their hole barriers were 0.38 eV off (0.73 for phosphorene), and a change of channel 0.41 eV, against 0.73 for predicting none. Beyond those, only the dichalcogenides of Mo and W, PtSe₂, InSe and GaSe were compared. The other properties, the metallic compounds and most of the other contacts weren't.", "properties": {"electron barrier": {"bar": "missed, with an error of 0.23 eV in a change of contact in spectra, against 0.20 for predicting no change, though it met the bar in devices and, over all the spectra, for a change of channel", "least_change_taken_as_resolved": "0.45 eV"}, "hole barrier": {"bar": "missed, with an error of 0.23 eV in a change of contact in spectra, against 0.20 for predicting no change, though it met the bar in devices and, over all the spectra, for a change of channel", "least_change_taken_as_resolved": "0.45 eV"}}, "failed": {"a barrier's change between two contacts, against spectra": "an error in a change of 0.23 eV, against a bar of 0.40 and 0.20 for predicting no change, though it beat that against devices"}}, "limits": "This is an ideal, clean and static contact to an undoped sheet, unlike a metal that is evaporated straight onto one. The free sheet's edges are moved rigidly, which leaves out the contact's screening of the gap and the mixing of their states. Barriers read from transistors can be far lower. Only pure Fe, Co and Ni have spin, and no charge density wave is looked for, though a contact's free top layer can relax into one. The sheet can shift one thin slab's work function by up to about 0.3 eV.", "definitions": "The electron barrier is the sheet's conduction edge less the Fermi level, and the hole barrier the Fermi level less its valence edge. The spacing is between the two facing planes of atoms. The work of separation parts the two without letting either relax.", "free_sheet": {"structure": "2H", "lattice_A": [3.539, 3.539], "ionisation_energy_eV": 5.079, "electron_affinity_eV": 3.703}, "values": {"electron_barrier_eV": 1.145, "hole_barrier_eV": 0.231, "work_function_of_slab_underside_eV": 4.88, "vacuum_level_change_on_adding_sheet_eV": -0.026, "rigid_work_of_separation_J_per_m2": 0.301, "spacing_between_outer_planes_A": 3.581}, "cells": [{"contact_thickness": "2 layers", "contact_strains": [0.0178, -0.0206], "area_A2": 65.07, "weight": 1, "values": {"electron_barrier_eV": 1.145, "hole_barrier_eV": 0.231, "work_function_of_slab_underside_eV": 4.88, "vacuum_level_change_on_adding_sheet_eV": -0.026, "rigid_work_of_separation_J_per_m2": 0.301, "spacing_between_outer_planes_A": 3.581}, "largest_force_eV_per_A": 0.001, "structure_from_learned_potential": {"cell_A": [[3.539, 0.0, 0.0], [-0.0, 18.388, 0.0], [0.0, 0.0, 36.424]], "symbols": ["Mo", "Te", "Te", "Mo", "Te", "Te", "Mo", "Te", "Te", "Mo", "Te", "Te", "Mo", "Te", "Te", "Mo", "Te", "Te", "Se", "Se", "Se", "Se", "Se", "Zr", "Zr", "Zr", "Zr", "Zr", "Si", "Si", "Si", "Si", "Si", "Si", "Si", "Si", "Si", "Si", "Zr", "Zr", "Zr", "Zr", "Zr", "Se", "Se", "Se", "Se", "Se", "Se", "Se", "Se", "Se", "Se", "Zr", "Zr", "Zr", "Zr", "Zr", "Si", "Si", "Si", "Si", "Si", "Si", "Si", "Si", "Si", "Si", "Zr", "Zr", "Zr", "Zr", "Zr", "Se", "Se", "Se", "Se", "Se"], "positions_A": [[1.038, 7.757, 27.562], [1.047, 9.836, 29.298], [1.052, 9.759, 25.7], [2.816, 10.823, 27.482], [2.813, 12.874, 29.258], [2.809, 12.862, 25.666], [1.041, 13.896, 27.467], [1.048, 15.908, 29.297], [1.053, 15.973, 25.701], [2.816, 16.963, 27.529], [2.808, 18.963, 29.379], [2.802, 19.047, 25.789], [1.036, 20.026, 27.612], [1.049, 22.056, 29.424], [1.054, 22.072, 25.83], [2.818, 23.083, 27.628], [2.81, 25.156, 29.38], [2.804, 25.089, 25.788], [-0.004, 14.707, 22.174], [-0.003, 11.036, 22.173], [0.009, 7.363, 22.163], [-0.009, 3.678, 22.173], [0.01, -0.007, 22.166], [1.768, 12.872, 21.044], [1.773, 9.197, 21.043], [1.77, 5.517, 21.043], [1.771, 1.839, 21.043], [1.773, 16.547, 21.044], [-0.001, 12.872, 18.886], [-0.0, 9.195, 18.886], [-0.0, 5.517, 18.887], [-0.0, 1.839, 18.887], [0.0, 16.549, 18.886], [1.769, 14.71, 18.903], [1.769, 11.034, 18.902], [1.769, 7.356, 18.902], [1.768, 3.678, 18.903], [1.769, 0.0, 18.902], [0.0, 14.71, 16.734], [0.0, 11.033, 16.734], [0.0, 7.355, 16.734], [0.0, 3.678, 16.734], [0.0, 0.0, 16.734], [1.769, 12.872, 15.693], [1.769, 9.194, 15.693], [1.769, 5.516, 15.693], [1.769, 1.839, 15.693], [1.769, 16.549, 15.693], [0.0, 14.71, 13.496], [0.0, 11.033, 13.496], [0.0, 7.355, 13.496], [0.0, 3.678, 13.496], [0.0, 0.0, 13.496], [1.769, 12.872, 12.455], [1.769, 9.194, 12.455], [1.769, 5.516, 12.455], [1.769, 1.839, 12.455], [1.769, 16.549, 12.455], [0.0, 12.872, 10.292], [0.0, 9.194, 10.292], [0.0, 5.516, 10.292], [0.0, 1.839, 10.292], [0.0, 16.549, 10.292], [1.769, 14.71, 10.292], [1.769, 11.033, 10.292], [1.769, 7.355, 10.292], [1.769, 3.678, 10.292], [1.769, 0.0, 10.292], [0.0, 14.71, 8.138], [0.0, 11.033, 8.138], [0.0, 7.355, 8.138], [0.0, 3.678, 8.138], [0.0, 0.0, 8.138], [1.769, 12.872, 7.0], [1.769, 9.194, 7.0], [1.769, 5.516, 7.0], [1.769, 1.839, 7.0], [1.769, 16.549, 7.0]]}, "structure_after_dft": {"cell_A": [[3.539, 0.0, 0.0], [-0.0, 18.388, 0.0], [0.0, 0.0, 36.424]], "symbols": ["Mo", "Te", "Te", "Mo", "Te", "Te", "Mo", "Te", "Te", "Mo", "Te", "Te", "Mo", "Te", "Te", "Mo", "Te", "Te", "Se", "Se", "Se", "Se", "Se", "Zr", "Zr", "Zr", "Zr", "Zr", "Si", "Si", "Si", "Si", "Si", "Si", "Si", "Si", "Si", "Si", "Zr", "Zr", "Zr", "Zr", "Zr", "Se", "Se", "Se", "Se", "Se", "Se", "Se", "Se", "Se", "Se", "Zr", "Zr", "Zr", "Zr", "Zr", "Si", "Si", "Si", "Si", "Si", "Si", "Si", "Si", "Si", "Si", "Zr", "Zr", "Zr", "Zr", "Zr", "Se", "Se", "Se", "Se", "Se"], "positions_A": [[1.032, 7.758, 27.5], [1.044, 9.842, 29.232], [1.049, 9.756, 25.641], [2.815, 10.824, 27.413], [2.804, 12.875, 29.194], [2.799, 12.867, 25.607], [1.033, 13.898, 27.404], [1.045, 15.904, 29.244], [1.05, 15.982, 25.653], [2.816, 16.964, 27.478], [2.803, 18.963, 29.334], [2.797, 19.051, 25.748], [1.032, 20.026, 27.566], [1.046, 22.062, 29.373], [1.051, 22.069, 25.782], [2.817, 23.082, 27.575], [2.803, 25.163, 29.321], [2.797, 25.083, 25.735], [-0.002, 14.705, 22.118], [-0.006, 11.037, 22.117], [0.014, 7.365, 22.106], [-0.014, 3.678, 22.115], [0.011, -0.009, 22.109], [1.765, 12.872, 20.992], [1.773, 9.198, 20.99], [1.769, 5.518, 20.989], [1.768, 1.838, 20.989], [1.774, 16.545, 20.99], [-0.001, 12.872, 18.839], [0.001, 9.196, 18.838], [0.0, 5.517, 18.839], [-0.0, 1.838, 18.839], [0.001, 16.548, 18.839], [1.769, 14.709, 18.858], [1.769, 11.034, 18.858], [1.771, 7.357, 18.858], [1.768, 3.678, 18.858], [1.77, -0.002, 18.858], [0.0, 14.71, 16.688], [0.0, 11.033, 16.688], [0.0, 7.355, 16.688], [0.0, 3.678, 16.688], [0.0, 0.0, 16.688], [1.769, 12.872, 15.668], [1.769, 9.194, 15.668], [1.769, 5.516, 15.668], [1.769, 1.839, 15.668], [1.769, 16.549, 15.668], [0.0, 14.71, 13.553], [0.0, 11.033, 13.553], [0.0, 7.355, 13.553], [0.0, 3.678, 13.553], [0.0, 0.0, 13.553], [1.769, 12.872, 12.533], [1.769, 9.194, 12.533], [1.769, 5.516, 12.533], [1.769, 1.839, 12.533], [1.769, 16.549, 12.533], [0.0, 12.872, 10.372], [0.0, 9.194, 10.372], [0.0, 5.516, 10.372], [0.0, 1.839, 10.372], [0.0, 16.549, 10.372], [1.769, 14.71, 10.372], [1.769, 11.033, 10.372], [1.769, 7.355, 10.372], [1.769, 3.678, 10.372], [1.769, 0.0, 10.372], [0.0, 14.71, 8.229], [0.0, 11.033, 8.229], [0.0, 7.355, 8.229], [0.0, 3.678, 8.229], [0.0, 0.0, 8.229], [1.769, 12.872, 7.103], [1.769, 9.194, 7.103], [1.769, 5.516, 7.103], [1.769, 1.839, 7.103], [1.769, 16.549, 7.103]]}}], "run_times": ["starting structure from the learned potential PET-MAD (78 atoms): 25 s on 16 vCPUs (AMD EPYC).", "r²SCAN+rVV10 relaxation in our DFT code (78 atoms): 1,148 s on 16 vCPUs (AMD EPYC).", "r²SCAN+rVV10 single point in our DFT code (78 atoms): 146 s on 60 vCPUs (AMD EPYC).", "r²SCAN+rVV10 single points on the whole and its two parts in our DFT code (78 atoms): 255 s on 16 vCPUs (AMD EPYC)."]}